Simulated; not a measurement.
{"formula": "Ba2LuReO6", "space_group": "Fm-3m", "property": "Bader charges", "method": {"name": "r²SCAN, with Bader's analysis of the density", "program": "our DFT code", "known_error": "In our tests on over 100 crystals, our DFT code's and VASP's mean charges of an element differed by 0.01 e in the median, and by about 0.3 e at most, in perchlorates, where our DFT code's match a calculation with all the electrons."}, "notes": ["A Bader charge is not an oxidation state: in a salt it's usually smaller, and in an alloy it also counts how the atoms share the space.", "Our own script averages the atoms' charges, and gives any maximum of the density on a bond between two like atoms of a non-metal or metalloid to those atoms.", "Electrons between the atoms, as in an electride, count as an atom's unless the density has a maximum there.", "The values leave out spin–orbit coupling.", "The remaining notes are on the crystal's structure and ground state.", "Without a U, r²SCAN can turn an insulating oxide or halide with moments into a metal.", "The magnetic orders were compared without spin–orbit coupling, which is strong on Re, and can change which is lowest.", "r²SCAN can give a metal moments that are too large, or that the real one lacks, and can choose the wrong order."], "values": {"mean_charges_e": {"Ba": 1.58, "Lu": 2.15, "Re": 2.56, "O": -1.31}, "mean_basin_volumes_Å3": {"Ba": 22.1, "Lu": 11.3, "Re": 10.0, "O": 13.0}}, "structure": {"cell": {"a": 8.308}, "sites": [["Ba", "8c", 0.25, 0.25, 0.25], ["Lu", "4a", 0, 0, 0], ["Re", "4b", 0.5, 0.5, 0.5], ["O", "24e", 0.2632, 0, 0]], "relaxed_in": "r²SCAN", "starting_structure": "a calculated one from the Materials Project"}, "ground_state": {"method": "r²SCAN", "program": "our DFT code", "energy_above_hull_meV_per_atom": 0, "magnetic_order": "antiferromagnetic"}, "notes_on_the_results": {"notes": ["The remaining notes are on the crystal's structure and ground state.", "The crystal's relaxation began in space group C2/m with 10 atoms in the primitive cell, and ended within 0.03 Å of the higher symmetry of space group Fm-3m."]}, "run_times": {"this_property": ["Our DFT code, r²SCAN single point with Bader charges (20 atoms, 288 k-points, spin-polarised): 1.9 min on 16 vCPUs (Intel Xeon)."]}}